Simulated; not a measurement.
{"formula": "Pu4C2Br5", "space_group": "C2/m", "property": "relaxed structure and formation energy", "method": {"name": "r²SCAN+rVV10", "program": "dft", "known_error": "On compounds of Pa to Cm in our tests, with or without rVV10, it missed over 50 measured formation enthalpies by 0.07 to 0.08 eV per atom and 147 volumes by 2.2% on average."}, "notes": ["A learned potential took the relaxation's first steps, and DFT finished it. No distortion of lower symmetry was looked for, except any that an order of spins or orbitals brings, so the crystal may be unstable against one.", "The values with spin–orbit coupling rest on a further run, with no atom moved and the spins started along c. All the others leave it out. With Pa to Cm we haven't tested the coupling's effect on the formation energy against measurement, and it can differ much between functionals and between programs.", "The hull is built from a list of measured and predicted phases of these elements, in the same method. Most of those were relaxed by a learned potential and then loosely by DFT, which in a few left the potential's cell as it was.", "In our tests the cohesive energies of Th to Cm missed by up to 1 eV per atom.", "The density takes Pu's mass number as 244.", "A label such as Pu1 counts that element's sites, in the structure's order.", "A partly filled 5f shell has several states in r²SCAN, and a calculation can end in one that is up to 0.1 eV per atom above the lowest, with another gap and another ranking of the magnetic orders. In our tests, r²SCAN's volumes for metals with moments on plutonium ran from 6% too small to 10% too large.", "The moments on plutonium are the spins alone, without the orbital moment, which opposes the spin and is usually as large or larger. The real moments on plutonium, and their order, may be quite different, and in many such metals they vanish. With five 5f electrons plutonium's real moment is about 1 μB at most, and with six it is zero, so a larger spin here doesn't mean a larger real moment.", "Plutonium has no stable isotope, so this crystal is radioactive.", "DFT can miss strong correlation in the 5f bands of plutonium, so the real states at the Fermi level may be quite different.", "Without a U, r²SCAN+rVV10 can turn an insulating oxide or halide with moments into a metal.", "r²SCAN+rVV10 can give a metal moments that are too large, or that the real one lacks, and can choose the wrong order."], "caution": "Some of these results are doubtful; see the notes after them.", "values": {"formation_energy_eV_per_atom": -1.394, "energy_above_hull_meV_per_atom": 0, "cohesive_energy_eV_per_atom": 4.82, "band_gap_eV": 0.0, "states_at_fermi_level_per_eV_per_atom": null, "unenhanced_sommerfeld_coefficient_mJ_per_K2_per_mol_of_atoms": null, "density_g_per_cm3": 8.53, "volume_Å3_per_atom": 24.78, "magnetic_order": "ferromagnetic", "kind_of_order_is_decided_in_this_method": false, "net_moment_μB_per_formula_unit": 21.0, "formation_energy_with_spin_orbit_eV_per_atom": -1.37, "band_gap_with_spin_orbit_eV": 0.0, "states_at_fermi_level_with_spin_orbit_per_eV_per_atom": null, "dimensions_of_bonding": 3, "is_polar": false, "nearest_neighbours_Å": {"C–C": 1.42, "Pu–C": 2.26, "Pu–Br": 2.93}, "neighbours": {"Pu1": "1 C at 2.26 Å and 5 Br (2 at 2.93, 2 at 2.95 and 1 at 3.12 Å) [PuCBr₅ octahedron, uneven bonds, angles 79 to 101°]", "Pu2": "4 C at 2.58 Å, 4 Br (1 at 2.98, 1 at 3.04 and 2 at 3.08 Å) and 1 Pu at 3.24 Å", "C": "1 C at 1.42 Å and 5 Pu (1 at 2.26 and 4 at 2.58 Å)", "Br1": "4 Pu at 3.08 Å", "Br2": "4 Pu (2 at 2.95, 1 at 3.04 and 1 at 3.12 Å)", "Br3": "3 Pu (2 at 2.93 and 1 at 2.98 Å)"}, "lowest_mixture_of_other_formulas": [{"formula": "Pu4C4Br3", "space_group": "P-1", "share_of_atoms": 0.5, "formation_energy_eV_per_atom": -0.988, "structure_is_by_analogy": true}, {"formula": "Pu3Br7", "space_group": "P6_3mc", "share_of_atoms": 0.455, "formation_energy_eV_per_atom": -1.907, "structure_is_from": "Alexandria"}, {"formula": "Pu", "share_of_atoms": 0.045}], "energy_above_that_mixture_meV_per_atom": -33}, "structure": {"cell": {"a": 18.138, "b": 3.756, "c": 8.133, "beta": 100.35}, "sites": [["Pu", "4i", 0.1663, 0, 0.5627], ["Pu", "4i", 0.4972, 0, 0.2995], ["C", "4i", 0.0397, 0, 0.5136], ["Br", "2a", 0, 0, 0], ["Br", "4i", 0.3367, 0, 0.7184], ["Br", "4i", 0.3335, 0, 0.1608]], "relaxed_in": "r²SCAN+rVV10", "before_relaxation": {"source": "a calculated one from the Alexandria database", "space_group": "C2/m", "cell": {"a": 18.645, "b": 3.832, "c": 8.139, "beta": 101.91}, "sites": [["Pu", "4i", 0.1618, 0, 0.5802], ["Pu", "4i", 0.4998, 0, 0.305], ["C", "4i", 0.0393, 0, 0.5182], ["Br", "2a", 0, 0, 0], ["Br", "4i", 0.3333, 0, 0.6909], ["Br", "4i", 0.3386, 0, 0.1529]]}}, "notes_on_the_results": {"notes": ["Through its 1 C and 5 Br, Pu1 shares edges with 8 Pu, and a corner with 1 Pu (Pu–Br–Pu 154°). Through its 4 C and 4 Br, Pu2 shares faces with 3 Pu, edges with 7 Pu, and corners with 3 Pu.", "The formation energy is relative to distorted δ-Pu (not its usual form, antiferromagnetic in r²SCAN+rVV10, unlike the real metal), graphite and solid Br₂.", "Another structure of this formula, one built by analogy in space group Immm, lies 2 meV per atom below the crystal, which counts as a tie, and has nearly the same volume.", "The magnetic order is undecided, since the lowest states are too close to rank with confidence.", "No value is given for the states at the Fermi level or the Sommerfeld coefficient, since the states vary too steeply with energy there for an average to describe them."]}, "run_times": {"relaxation_and_ground_state": ["The learned potential PET-OMat, first guess at the structure, which DFT may not use (11 atoms): 11 s on 4 vCPUs (AMD EPYC).", "r²SCAN+rVV10 single point (11 atoms, 36 k-points, spin-polarised): 3.4 min on 4 vCPUs (Intel Xeon).", "r²SCAN+rVV10 single point, 32 runs (spin-polarised): from 29 s (11 atoms, 120 k-points, light settings) to 9.1 min (22 atoms, 54 k-points, light settings) on 16 vCPUs, summing to 77 min.", "r²SCAN+rVV10 single point (44 atoms, 30 k-points, spin-polarised, light settings): 16 min on 32 vCPUs (Intel Xeon).", "r²SCAN+rVV10 relaxation, 3 runs (spin-polarised): from 5.3 min (11 atoms, 150 k-points, 8 steps) to 6.7 min (22 atoms, 80 k-points, 7 steps) on 16 vCPUs (Intel Xeon), summing to 18 min.", "r²SCAN+rVV10 single point with band energies, 2 runs (11 atoms, 400 k-points, spin-polarised): 2.9 min (bands at 225 k-points) and 3.1 min (bands at 5 k-points) on 16 vCPUs (Intel Xeon).", "r²SCAN+rVV10 single point with density of states (11 atoms, 80 k-points, 640-point k-mesh for the density of states, spin-polarised): 60 s on 16 vCPUs (Intel Xeon).", "r²SCAN+rVV10+SOC single point with density of states (11 atoms, 80 k-points, 640-point k-mesh for the density of states): 8.2 min on 16 vCPUs (Intel Xeon).", "Together these used 38 vCPU-hours."]}}